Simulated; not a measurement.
{"formula": "Hf4AlN2", "space_group": "Cmcm", "property": "orbital make-up of the electronic states", "method": {"name": "r²SCAN, with Löwdin's projections of the states", "program": "our DFT code", "known_error": "In our tests on 61 crystals, our DFT code and VASP agreed within 0.05 eV on a centre and 1 point on a share nine times in ten, but another choice of orbitals often changes a share by 10 to 60% of itself, and typically moves a centre by 0.1 eV, or by 0.3 for an early metal's d and 0.7 for a metal's p."}, "notes": ["Our DFT code projects the states on free atoms' orbitals, made orthogonal by Löwdin's method, and our own script averages over energy, so counts and shares are approximate.", "A shell's centre is the mean energy of the middle 80% of its filled states, over all its element's atoms, and its marks are the means around their 10% and 90% points. Its count includes its share of the bonds, so a formally empty shell has one too.", "What a shell has below the lowest energy that is counted, as in the 2s bands of N, O and F, is left out, so its count can be short.", "Energies are from the Fermi level, and states are counted down to −12 eV. A shell may have gaps between its marks, so its centre is a mean and needn't be a level. Weight in a distant band can pull a mark far out, and the centre too.", "Densities of states are of both spins, and are converged to about 5%, except beside narrow peaks and in dips. Those at the Fermi level are averaged over about 0.1 eV, so beside a steep edge they take in its tail.", "The rest of the states lies in shells that aren't named, such as most elements' outer s, or in no orbital, as between the atoms. Most metals' empty p shells aren't projected on, so their neighbours' counts and shares take in part of that weight.", "These states are calculated without spin–orbit coupling, which would split Hf 5d."], "values": {"filled_shells": {"Hf 5d": {"electrons_per_atom": 2.8, "centre_eV": -2.94, "lower_mark_eV": -6.3, "upper_mark_eV": -0.7}, "Al 3p": {"electrons_per_atom": 2.4, "centre_eV": -2.77, "lower_mark_eV": -5.7, "upper_mark_eV": -1.4}, "N 2p": {"electrons_per_atom": 4.1, "centre_eV": -5.43, "lower_mark_eV": -6.9, "upper_mark_eV": -3.9}}, "states_at_the_fermi_level_per_eV_per_atom": 0.35, "mean_states_per_eV_per_atom_in_ranges_from_the_fermi_level": {"−1.5 to 0 eV": 0.38, "−0.3 to 0 eV": 0.29, "0 to 0.3 eV": 0.4, "0 to 1.5 eV": 0.44}, "shares_at_the_fermi_level_percent": {"Hf 5d": 82, "N 2p": 6, "Al 3p": 5, "the rest": 7}, "states_at_the_fermi_level_per_eV_per_atom_of_its_element": {"Hf 5d": 0.5, "Al 3p": 0.13, "N 2p": 0.071}}, "structure": {"cell": {"a": 3.31, "b": 11.13, "c": 11.482}, "sites": [["Hf", "4a", 0, 0, 0], ["Hf", "4c", 0, 0.4163, 0.25], ["Hf", "8f", 0, 0.2633, 0.6057], ["Al", "4c", 0, 0.1072, 0.25], ["N", "8f", 0, 0.3667, 0.0607]], "relaxed_in": "r²SCAN", "starting_structure": "a calculated one from the Alexandria database"}, "ground_state": {"method": "r²SCAN", "program": "our DFT code", "energy_above_hull_meV_per_atom": 71, "magnetic_order": "none"}, "notes_on_the_results": {"notes": ["Within 1.5 eV of the Fermi level the density of states, per eV and atom and averaged over about 0.1 eV, is highest (0.69) at −1.20 eV. It stays above half of that from −1.43 to −0.83 eV. Within 1.5 eV of the Fermi level it is lowest (0.27) at −0.30 eV."]}, "run_times": {"this_property": ["Our DFT code, r²SCAN single point with density of states (14 atoms, 363 k-points, 2,646-point k-mesh for the density of states): 57 s on 16 vCPUs (AMD EPYC)."]}}